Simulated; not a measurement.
{"formula": "C9H14CdKN3O10", "space_group": "P-1", "property": "Bader charges", "method": {"name": "r²SCAN+rVV10, with Bader's analysis of the density", "program": "our DFT code", "known_error": "In our tests on over 100 crystals, our DFT code's and VASP's mean charges of an element differed by 0.01 e in the median, and by about 0.3 e at most, in perchlorates, where our DFT code's match a calculation with all the electrons."}, "notes": ["Sites are numbered by element in the order of the structure's list, and are given only where an element's atoms differ by 0.05 e or more.", "A Bader charge is not an oxidation state: in a salt it's usually smaller, and in an alloy it also counts how the atoms share the space.", "Our own script averages the atoms' charges, and gives any maximum of the density on a bond between two like atoms of a non-metal or metalloid to those atoms.", "The remaining notes are on the crystal's structure and ground state.", "The gap in r²SCAN+rVV10 is typically 20 to 30% too narrow, by our tests."], "caution": "The crystal's structure or ground state is in some doubt; see the notes after the results.", "structure": {"cell": {"a": 8.34, "b": 9.386, "c": 9.819, "alpha": 95.63, "beta": 91, "gamma": 110.44}, "sites": [["K", "2i", 0.0447, 0.2932, 0.1628], ["Cd", "2i", 0.493, 0.6716, 0.7404], ["C", "2i", -0.0097, 0.8135, 0.4094], ["C", "2i", 0.0006, 0.6626, 0.3458], ["C", "2i", 0.176, 0.455, 0.6913], ["C", "2i", 0.2265, 0.942, 0.5779], ["C", "2i", 0.2328, 0.0394, 0.3566], ["C", "2i", 0.344, 0.1792, 0.8431], ["C", "2i", 0.4072, 0.2271, 0.9911], ["C", "2i", 0.4394, 0.0922, 0.7592], ["C", "2i", 0.4609, 0.1653, 0.5229], ["O", "2i", 0.1567, 0.8504, 0.6574], ["O", "2i", 0.1582, 0.0343, 0.2451], ["O", "2i", 0.1954, 0.5665, 0.7799], ["O", "2i", 0.2004, 0.8436, 0.0298], ["O", "2i", 0.2534, 0.5764, 0.1094], ["O", "2i", 0.3037, 0.4389, 0.6308], ["O", "2i", 0.3032, 0.429, 0.3549], ["O", "2i", 0.3689, 0.3346, 0.0544], ["O", "2i", 0.4001, 0.7335, 0.4428], ["O", "2i", 0.5093, 0.8396, 0.9491], ["N", "2i", 0.1577, 0.9323, 0.4467], ["N", "2i", 0.3756, 0.064, 0.6149], ["N", "2i", 0.387, 0.147, 0.3954], ["H", "2i", 0.0741, 0.1409, 0.6627], ["H", "2i", 0.0798, 0.2042, 0.4977], ["H", "2i", 0.0754, 0.6768, 0.2549], ["H", "2i", 0.0658, 0.6168, 0.4186], ["H", "2i", 0.229, 0.6545, 0.0637], ["H", "2i", 0.1932, 0.9171, 0.1046], ["H", "2i", 0.3049, 0.524, 1.0438], ["H", "2i", 0.2081, 0.1076, 0.8436], ["H", "2i", 0.3205, 0.8774, 0.0073], ["H", "2i", 0.3063, 0.4261, 0.4548], ["H", "2i", 0.3348, 0.5377, 0.3457], ["H", "2i", 0.3508, 0.2818, 0.7963], ["H", "2i", 0.4228, -0.0172, 0.7961], ["H", "2i", 0.425, 0.8392, 0.2387]], "relaxed_in": "r²SCAN+rVV10", "starting_structure": "a measured one from the Crystallography Open Database"}, "values": {"mean_charges_e": {"K": 0.9, "Cd": 1.34, "C": 1.1, "O": -1.26, "N": -1.3, "H": 0.31}, "charges_of_unlike_sites_e": {"C1": 0.36, "C2": -0.01, "C3": 1.68, "C4": 1.96, "C5": 1.94, "C6": -0.01, "C7": 1.69, "C8": 0.33, "C9": 1.95, "N1": -1.28, "N2": -1.28, "N3": -1.33, "H1": 0.06, "H2": 0.07, "H3": 0.08, "H4": 0.07, "H5": 0.61, "H6": 0.62, "H7": 0.6, "H8": 0.05, "H9": 0.63, "H10": 0.63, "H11": 0.64, "H12": 0.06, "H13": 0.09, "H14": 0.09}, "mean_basin_volumes_Å3": {"K": 19.6, "Cd": 16.4, "C": 5.9, "O": 16.9, "N": 11.2, "H": 4.1}}, "ground_state": {"method": "r²SCAN+rVV10", "program": "our DFT code", "energy_above_hull_meV_per_atom": 97, "magnetic_order": "none"}, "notes_on_the_results": {"notes": ["The basins leave out 2% of the cell, where the density is under 0.001 electrons per bohr³.", "The remaining notes are on the crystal's structure and ground state.", "The crystal's relaxation moved far from the starting structure.", "Its volume ends 6% smaller than in the measured structure from which it began."]}, "run_times": {"this_property": ["Our DFT code, r²SCAN+rVV10 single point with Bader charges (76 atoms, 60 k-points): 60 s on 16 vCPUs (AMD EPYC)."]}}